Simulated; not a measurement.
{"formula": "TiV3N4", "space_group": "Pm-3m", "property": "barrier to an atom's migration", "of": {"atom": "N", "mechanism": "vacancy", "path": "the easiest"}, "method": {"name": "a search for hops in the learned potential PET-OMat, which gave no path to be calculated in r²SCAN", "program": "UPET 0.3.1 and ASE 3.30", "known_error": "Nonmetals' vacancies in metals weren't tested against measurements, but plain r²SCAN missed 15 measured barriers of other vacancies by 0.12 eV on average; none of those tests was on a magnet."}, "notes": ["Within one search, any second potential only recalculates the energies, with no atom moved, and its figures aren't given here.", "The remaining notes are on the crystal's structure and ground state.", "r²SCAN can give a metal moments that are too large, or that the real one lacks, and can choose the wrong order."], "caution": "Some of these results are doubtful; see the notes after them.", "structure": {"cell": {"a": 4.18}, "sites": [["Ti", "1a", 0, 0, 0], ["V", "3c", 0, 0.5, 0.5], ["N", "1b", 0.5, 0.5, 0.5], ["N", "3d", 0.5, 0, 0]], "relaxed_in": "r²SCAN", "starting_structure": "an ordered model of a disordered alloy, made by putting other elements into a structure from the Materials Project or the Crystallography Open Database and relaxing it with the learned potential PET-OMat"}, "values": {"barrier_eV": null}, "ground_state": {"method": "r²SCAN", "program": "dft", "energy_above_hull_meV_per_atom": 70, "magnetic_order": "antiferromagnetic"}, "notes_on_the_results": {"notes": ["No barrier is given, since the perfect crystal is unstable in the learned potential PET-OMat: relaxed from small random shifts, its atoms end up to 0.2 Å from their sites, and its energy falls by 9 meV per atom, which is too far for the search to follow hops between those sites. That rests on structures that the potential relaxed and DFT didn't.", "The remaining notes are on the crystal's structure and ground state.", "In its magnetic order, a distortion strains the crystal by up to 0.5%, which is averaged out in the structure that is given."]}, "run_times": {"this_property": ["The learned potential PET-OMat, relaxations and nudged elastic bands for a vacancy's hops, unfinished (63 atoms): 17 s on 16 vCPUs (Intel Xeon)."]}}